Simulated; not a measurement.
{"material": "Pm-3m LaMg(100) on Fm-3m HfN(100)", "family": "joints between two conductors", "design": {"substrate": "HfN", "film": "LaMg", "fit": 1}, "method": "One abrupt interface between two stoichiometric slabs in vacuum, at 0 K, with the film strained to the substrate. Indices are on the axes of each space group's standard setting. Each crystal was relaxed beforehand in r²SCAN+rVV10 in VASP. The learned potential PET-MAD ranked its faces and endings, and with D3 chose the arrangement, and but for magnetic metals and some other magnets set the film's thinning and inner displacements and each slab's far face, which DFT holds as they are. r²SCAN+rVV10 in our DFT code (PAW, 480 eV, dipole correction) relaxed up to 6 Å on each side of the interface, and the same atoms of each slab alone, for up to three pairs of endings. The values are those of the pair with the highest work of separation less the cost of its two cuts, which is the potential's less what the bare slabs gain in DFT.", "check_against_measurements": {"summary": "The works were compared with published values for 30 pairs. The 6 pairs of solid elements, whose values rest on estimated surface energies, were 0.27 J/m² off (root mean square), but the 24 of a metal on a carbide, nitride or boride, mostly measured as liquid drops and then raised by 28% (the median by which the solid metals' calculated surface energies exceed their liquids' measured surface tensions), were 1.3 J/m² too high on average, and their differences hardly beat predicting none (1.15 against 1.26 J/m²). The work functions of 41 faces, nearly all of elements, were 0.31 eV off, and 0.11 eV too low on average. Works between other compounds, and the distance, are unchecked. About a fifth of the library was added after this comparison: most of its magnets, ordered alloys and semimetals, every crystal of over 24 atoms, and those with Pr, Nd or a noble gas.", "properties": {"work of separation": {"bar": "missed, with an error in a change of 1.18 J/m², against a bar of 0.45 and 1.44 for predicting no change", "least_change_taken_as_resolved": "1.45 J/m²"}, "contact potential": {"bar": "missed, with an error in a change of 0.41 eV, against a bar of 0.30 and 0.82 for predicting no change", "least_change_taken_as_resolved": "0.45 eV"}}}, "warnings": ["Nothing tests how far the two crystals would react in time, or whether this interface could be grown. Other faces, endings or oxygen contents can give very different values."], "caution": "Some of these results are doubtful; see the notes after them.", "substrate": {"formula": "HfN", "space_group": "Fm-3m", "lattice_lengths_A": [4.514, 4.514, 4.514], "face": "(100)", "cells_in_the_ending": 1, "outer_planes_before_relaxing": "HfN, HfN at 2.3 Å", "on_the_relaxed_bare_face": "each element's outermost atom lies at a depth of 0.0 Å for N and 0.2 Å for Hf", "bare_work_function_eV": 2.17}, "film": {"formula": "LaMg", "space_group": "Pm-3m", "lattice_lengths_A": [3.963, 3.963, 3.963], "face": "(100)", "cells_in_the_ending": 1, "outer_planes_before_relaxing": "Mg, La at 2.0 Å", "on_the_relaxed_bare_face": "each element's outermost atom lies at a depth of 0.0 Å for Mg and 2.0 Å for La", "note": "The lattice lengths are the unstrained crystal's, and the bare levels the strained film's.", "bare_work_function_eV": 3.57}, "fit": "5 cells of LaMg(100) on 8 of HfN(100), with [02-1] along [001], in 81.5 Å² and 126 atoms; the film is strained by +1.9% and +1.9% in the plane and −3.0% along its normal", "values": {"work_of_separation_J_per_m2": 1.69, "shortest_distance_across_A": 2.24, "contact_potential_eV": 1.4}, "standard_errors": {}, "definitions": {"work_of_separation_J_per_m2": "The energy to part the interface into two relaxed slabs, with the film still strained.", "shortest_distance_across_A": "The shortest distance between an atom of the substrate and one of the film.", "contact_potential_eV": "The film's work function less the substrate's, on the bare faces that join."}, "search": ["the learned potential PET-MAD, with D3's dispersion, relaxed 32 placings of 2 pairs of endings, and has a work of separation of 1.74 J/m² for this one", "HfN ends, before relaxing and in one cell of its face, in HfN, HfN at 2.3 Å", "LaMg ends, before relaxing and in one cell of its face, in Mg, La at 2.0 Å"], "other_endings": ["in the same DFT with LaMg ending in La, Mg at 2.0 Å, which ranks 0.20 J/m² behind: contact potential +0.37 eV and work of separation 1.49 J/m², with a bare work function of 2.54 eV for LaMg and La–N nearest across (its joined cell's furthest atom, of La, moved 1.44 Å; less sure, for a rearranged joined cell and a slab that may have changed form)"], "bonding": "shortest distance across 2.24 Å (Mg–N, the film's atom first); contacts within 1.17 times their covalent radii and 0.7 Å of both atoms' shortest: Mg–N 6.1 per nm² at 2.24–2.34 Å, La–N 3.7 per nm² at 2.90–2.95 Å, Mg–Hf 1.2 per nm² at 3.03 Å, La–Hf 8.6 per nm² at 3.46–3.62 Å", "structure": {"cell_A": [[6.384, 6.384, 0.0], [-6.384, 6.384, 0.0], [0.0, 0.0, 35.84]], "symbols": "Hf N Hf N Hf N Hf N Hf N Hf N Hf N Hf N Hf N Hf N Hf N Hf N Hf N Hf N Hf N Hf N Hf N Hf N Hf N Hf N Hf N Hf N Hf N Hf N Hf N Hf N Hf N Hf N Hf N Hf N Hf N Hf N Hf N Hf N Hf N Hf N Hf N Hf N Hf N Hf N Hf N Hf N Hf N Hf N Hf N Hf N Hf N Hf N La Mg La Mg La Mg La Mg La Mg La Mg La Mg La Mg La Mg La Mg La Mg La Mg La Mg La Mg La Mg", "substrate_atoms": 96, "positions_from_the_learned_potential_A": [[-1.59, 4.79, 6.88], [-3.19, 3.19, 6.68], [-3.19, 3.19, 9.04], [-1.59, 4.79, 9.02], [-1.6, 4.79, 11.29], [-3.19, 3.19, 11.29], [-3.19, 3.2, 13.56], [-1.59, 4.79, 13.54], [-1.6, 4.79, 15.82], [3.19, 9.57, 15.86], [-3.18, 3.19, 18.1], [-1.59, 4.79, 18.1], [-1.59, 7.98, 6.88], [-3.19, 6.38, 6.68], [-3.19, 6.38, 9.04], [-1.59, 7.98, 9.02], [-1.6, 7.98, 11.29], [-3.19, 6.38, 11.29], [-3.19, 6.39, 13.56], [-1.6, 7.98, 13.53], [-1.6, 7.98, 15.79], [-3.19, 6.39, 15.87], [-3.18, 6.4, 18.12], [-1.59, 8.01, 18.02], [-4.78, 7.98, 6.88], [-6.38, 6.38, 6.68], [-6.38, 6.38, 9.04], [-4.78, 7.98, 9.02], [1.6, 1.6, 11.29], [0.0, 0.0, 11.29], [0.0, 0.01, 13.55], [1.6, 1.6, 13.54], [1.6, 1.6, 15.81], [-6.38, 6.39, 15.83], [-6.35, 6.4, 18.05], [-4.79, 7.98, 18.08], [1.6, 4.79, 6.88], [0.01, 3.19, 6.68], [0.0, 3.19, 9.04], [1.6, 4.79, 9.02], [1.6, 4.79, 11.29], [0.0, 3.19, 11.29], [-0.0, 3.2, 13.56], [1.6, 4.79, 13.54], [1.58, 4.78, 15.8], [-0.0, 3.19, 15.88], [0.01, 3.2, 18.16], [1.6, 4.78, 18.07], [1.6, 7.98, 6.88], [0.01, 6.38, 6.68], [0.0, 6.38, 9.04], [1.6, 7.98, 9.02], [1.6, 7.98, 11.29], [0.0, 6.38, 11.29], [-0.0, 6.38, 13.56], [1.6, 7.98, 13.53], [1.59, 7.98, 15.79], [-0.01, 6.38, 15.86], [-0.01, 6.37, 18.09], [1.58, 7.98, 18.02], [-4.78, 4.79, 6.88], [0.01, 9.58, 6.68], [0.0, 9.57, 9.04], [-4.78, 4.79, 9.02], [-4.79, 4.79, 11.29], [-0.0, 9.58, 11.29], [-0.0, 9.58, 13.55], [-4.79, 4.79, 13.53], [-4.78, 4.79, 15.79], [0.0, 9.58, 15.83], [-0.0, 9.59, 18.05], [-4.77, 4.78, 18.01], [-1.59, 11.17, 6.88], [-3.19, 9.58, 6.68], [-3.19, 9.57, 9.04], [-1.59, 11.17, 9.02], [4.79, 4.79, 11.29], [3.19, 3.19, 11.29], [3.19, 3.19, 13.55], [4.79, 4.79, 13.52], [4.79, 4.79, 15.78], [3.19, 3.2, 15.85], [3.17, 3.2, 18.09], [-1.58, 11.18, 17.99], [-1.59, 1.6, 6.88], [3.2, 6.38, 6.68], [3.19, 6.38, 9.04], [-1.59, 1.6, 9.02], [-1.6, 1.6, 11.29], [3.19, 6.38, 11.29], [3.19, 6.39, 13.55], [-1.59, 1.6, 13.53], [-1.6, 1.6, 15.79], [3.19, 6.38, 15.83], [3.17, 6.36, 18.05], [4.77, 7.97, 18.0], [-0.25, 9.93, 29.16], [1.02, 7.38, 27.38], [-0.26, 9.94, 25.53], [0.88, 6.9, 23.44], [0.03, 9.79, 22.52], [1.45, 7.88, 20.23], [3.58, 8.65, 29.16], [4.85, 6.1, 27.38], [3.57, 8.66, 25.53], [4.89, 6.25, 23.29], [3.21, 9.1, 22.52], [-1.46, 11.29, 20.21], [-1.53, 6.1, 29.16], [-0.25, 3.55, 27.38], [-1.54, 6.11, 25.53], [-0.1, 3.48, 23.66], [-1.44, 4.98, 21.01], [4.7, 7.87, 20.19], [2.3, 4.82, 29.16], [-2.81, 8.66, 27.38], [2.3, 4.83, 25.53], [-2.86, 8.59, 23.5], [1.82, 4.68, 20.99], [-1.7, 8.16, 20.31], [-5.36, 7.38, 29.16], [-4.08, 4.83, 27.38], [-5.37, 7.38, 25.53], [-4.05, 5.57, 23.37], [1.39, 1.54, 21.01], [-4.73, 4.77, 20.23]], "relaxed_positions_A": [[-1.59, 4.79, 6.88], [-3.19, 3.19, 6.68], [-3.19, 3.19, 9.04], [-1.59, 4.79, 9.02], [-1.6, 4.79, 11.29], [-3.19, 3.19, 11.29], [-3.19, 3.2, 13.56], [-1.6, 4.79, 13.52], [-1.59, 4.79, 15.8], [3.19, 9.58, 15.89], [-3.17, 3.2, 18.12], [-1.6, 4.79, 18.07], [-1.59, 7.98, 6.88], [-3.19, 6.38, 6.68], [-3.19, 6.38, 9.04], [-1.59, 7.98, 9.02], [-1.6, 7.98, 11.29], [-3.19, 6.38, 11.29], [-3.19, 6.39, 13.56], [-1.6, 7.98, 13.51], [-1.61, 7.98, 15.79], [-3.19, 6.39, 15.9], [-3.18, 6.41, 18.16], [-1.59, 8.02, 18.0], [-4.78, 7.98, 6.88], [-6.38, 6.38, 6.68], [-6.38, 6.38, 9.04], [-4.78, 7.98, 9.02], [1.6, 1.6, 11.29], [0.0, 0.0, 11.29], [0.0, 0.0, 13.56], [1.6, 1.59, 13.51], [1.59, 1.61, 15.79], [-6.38, 6.39, 15.87], [-6.36, 6.41, 18.09], [-4.79, 7.98, 18.04], [1.6, 4.79, 6.88], [0.01, 3.19, 6.68], [0.0, 3.19, 9.04], [1.6, 4.79, 9.02], [1.6, 4.79, 11.29], [0.0, 3.19, 11.29], [0.0, 3.19, 13.56], [1.59, 4.8, 13.51], [1.59, 4.78, 15.78], [-0.0, 3.2, 15.91], [0.01, 3.2, 18.18], [1.61, 4.79, 18.03], [1.6, 7.98, 6.88], [0.01, 6.38, 6.68], [0.0, 6.38, 9.04], [1.6, 7.98, 9.02], [1.6, 7.98, 11.29], [0.0, 6.38, 11.29], [0.0, 6.39, 13.57], [1.6, 7.98, 13.51], [1.59, 7.98, 15.79], [-0.0, 6.39, 15.89], [-0.01, 6.36, 18.12], [1.58, 7.99, 18.01], [-4.78, 4.79, 6.88], [0.01, 9.58, 6.68], [0.0, 9.57, 9.04], [-4.78, 4.79, 9.02], [-4.79, 4.79, 11.29], [0.0, 9.58, 11.29], [-0.0, 9.58, 13.56], [-4.79, 4.79, 13.51], [-4.77, 4.8, 15.79], [0.0, 9.58, 15.87], [-0.01, 9.59, 18.08], [-4.77, 4.77, 18.0], [-1.59, 11.17, 6.88], [-3.19, 9.58, 6.68], [-3.19, 9.57, 9.04], [-1.59, 11.17, 9.02], [4.79, 4.79, 11.29], [3.19, 3.19, 11.29], [3.19, 3.19, 13.56], [4.79, 4.79, 13.5], [4.78, 4.8, 15.78], [3.19, 3.21, 15.9], [3.17, 3.21, 18.13], [-1.57, 11.19, 17.99], [-1.59, 1.6, 6.88], [3.2, 6.38, 6.68], [3.19, 6.38, 9.04], [-1.59, 1.6, 9.02], [-1.6, 1.6, 11.29], [3.19, 6.38, 11.29], [3.19, 6.38, 13.56], [-1.59, 1.6, 13.5], [-1.59, 1.61, 15.79], [3.18, 6.38, 15.88], [3.18, 6.37, 18.1], [4.76, 7.98, 17.98], [-0.31, 9.57, 29.42], [0.97, 7.02, 27.64], [-0.31, 9.57, 25.79], [0.85, 6.68, 23.63], [0.11, 9.68, 22.59], [1.44, 7.88, 20.25], [3.52, 8.29, 29.42], [4.8, 5.74, 27.64], [3.52, 8.3, 25.79], [4.71, 6.04, 23.43], [3.03, 9.05, 22.68], [-1.43, 11.32, 20.29], [-1.59, 5.74, 29.42], [-0.31, 3.19, 27.64], [-1.59, 5.74, 25.79], [-0.14, 3.18, 23.73], [-1.37, 4.96, 20.97], [4.7, 7.89, 20.24], [2.24, 4.46, 29.42], [-2.86, 8.3, 27.64], [2.24, 4.47, 25.79], [-2.84, 8.43, 23.65], [1.8, 4.65, 20.97], [-1.7, 8.15, 20.33], [-5.42, 7.02, 29.42], [-4.14, 4.47, 27.64], [-5.42, 7.02, 25.79], [-4.02, 5.7, 23.22], [1.42, 1.56, 20.94], [-4.72, 4.75, 20.24]], "largest_force_eV_per_A": 0.024}, "notes_on_the_results": {"warnings": ["The joined cell has rearranged, moving an atom of Mg in LaMg by 2.2 Å, and another search could end elsewhere.", "In the joined cell, through much of the slab of LaMg, some distances between neighbours have changed by about 0.8 Å beyond any strain, so it may no longer have the structure that is named."]}, "run_times": ["structure search with the learned potential PET-MAD and D3 (126 atoms): 168 s on 16 vCPUs (AMD EPYC).", "r²SCAN+rVV10 relaxation of a slab in our DFT code, 3 runs (30 to 126 atoms): 72 to 2,548 s each on 16 vCPUs (AMD EPYC, Intel Xeon).", "r²SCAN+rVV10 single point of a slab in our DFT code, 3 runs (30 to 126 atoms): 43 to 1,404 s each on 16 vCPUs (AMD EPYC).", "r²SCAN+rVV10 relaxation of a slab in our DFT code, 2 runs (96 to 126 atoms): 114 to 375 s each on 16 vCPUs (AMD EPYC).", "r²SCAN+rVV10 single point of a slab in our DFT code, 2 runs (96 to 126 atoms): 144 to 346 s each on 16 vCPUs (AMD EPYC)."]}